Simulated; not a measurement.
{"formula": "Na3Mn(CO3)(PO4)", "space_group": "P2_1/m", "property": "infrared spectrum", "method": {"name": "r²SCAN+U (U = 1.7 eV on Mn), from the harmonic vibrations at Γ and the Born charges, with those charges from Berry phases, and with the electronic permittivity in HSE06", "program": "dft", "known_error": "In our tests of r²SCAN on 200 measured infrared and Raman lines of 41 crystals, half of the frequencies were within 1.6% and nine in ten within 7%, soft ones worst, but no intensity was compared with a measurement; none of those tests was on a magnet."}, "notes": ["In our tests HSE06's electronic permittivity was 5% below the measured one in MnO, and 7 to 25% below PBEsol+U's in four oxides.", "By symmetry, the optical modes are 24Ag + 15Bg, seen in Raman spectra alone; and 14Au + 22Bu, seen in infrared spectra alone.", "Only a few kinds of bond are examined in naming a mode's motion, so it may also stretch others.", "The magnetic order has less symmetry than the atoms, and the modes are averaged over its domains, so any splitting that it causes is left out.", "The lines are at their harmonic, transverse frequencies. Stability away from Γ wasn't calculated. Intensities are areas, averaged over directions and for a mole of the formula as it's written. A relative one has the largest as 100, and is null where symmetry forbids the line. Brackets give the direction of the field that is absorbed. Only the main shares of the kinetic energy are given.", "The remaining notes are on the crystal's structure and ground state.", "In our tests on oxides of divalent Mn or Ni, the gap in r²SCAN with a U was mostly too narrow, by up to 1.8 eV.", "r²SCAN+U can choose the wrong magnetic order, or give one to a crystal that really has none."], "caution": "Some of these results are doubtful; see the notes after them.", "structure": {"cell": {"a": 5.116, "b": 6.726, "c": 8.972, "beta": 90.33}, "sites": [["Na", "2e", 0.2394, 0.25, 0.4174], ["Na", "4f", 0.247, 0.5005, 0.7579], ["Mn", "2e", 0.7771, 0.25, 0.8626], ["C", "2e", 0.7371, 0.25, 0.5611], ["P", "2e", 0.3004, 0.25, 0.0897], ["O", "2e", 0.1779, 0.25, 0.9326], ["O", "2e", 0.5301, 0.25, 0.6427], ["O", "2e", 0.6019, 0.25, 0.0728], ["O", "2e", 0.7176, 0.25, 0.4183], ["O", "2e", 0.9639, 0.25, 0.6246], ["O", "4f", 0.2186, 0.0661, 0.1813]], "relaxed_in": "r²SCAN+U (U = 1.7 eV on Mn)", "starting_structure": "a measured one from the Crystallography Open Database"}, "values": {"infrared_active_lines": 36, "strongest_line_cm-1": 1525, "its_intensity_km_per_mol": 1146, "total_intensity_km_per_mol": 6809, "highest_polar_longitudinal_frequency_cm-1": 1581, "lines": [{"frequency_cm-1": 63, "symmetry": "Bg", "relative_intensity": null, "raman_active": true, "kinetic_energy": "Na 62%, O 27%"}, {"frequency_cm-1": 94, "symmetry": "Bg", "relative_intensity": null, "raman_active": true, "kinetic_energy": "O 79%", "motion": "turns PO₄ groups"}, {"frequency_cm-1": 94, "symmetry": "Ag", "relative_intensity": null, "raman_active": true, "kinetic_energy": "O 62%, Na 18%", "motion": "shifts CO₃ groups"}, {"frequency_cm-1": 100, "symmetry": "Bg", "relative_intensity": null, "raman_active": true, "kinetic_energy": "O 43%, Na 34%"}, {"frequency_cm-1": 101, "symmetry": "Au (∥ b)", "relative_intensity": 3, "raman_active": false, "kinetic_energy": "Na 83%"}, {"frequency_cm-1": 113, "symmetry": "Ag", "relative_intensity": null, "raman_active": true, "kinetic_energy": "O 42%, Mn 40%"}, {"frequency_cm-1": 114, "symmetry": "Bu (⊥ b)", "relative_intensity": 0, "raman_active": false, "kinetic_energy": "O 51%, Na 19%"}, {"frequency_cm-1": 116, "symmetry": "Ag", "relative_intensity": null, "raman_active": true, "kinetic_energy": "Na 39%, Mn 28%, O 24%"}, {"frequency_cm-1": 129, "symmetry": "Ag", "relative_intensity": null, "raman_active": true, "kinetic_energy": "O 53%, Na 25%"}, {"frequency_cm-1": 131, "symmetry": "Au (∥ b)", "relative_intensity": 1, "raman_active": false, "kinetic_energy": "O 53%, Na 42%"}, {"frequency_cm-1": 139, "symmetry": "Bg", "relative_intensity": null, "raman_active": true, "kinetic_energy": "Na 69%, O 18%"}, {"frequency_cm-1": 140, "symmetry": "Au (∥ b)", "relative_intensity": 0, "raman_active": false, "kinetic_energy": "Na 49%, O 26%, Mn 23%"}, {"frequency_cm-1": 148, "symmetry": "Bu (⊥ b)", "relative_intensity": 2, "raman_active": false, "kinetic_energy": "O 76%, Na 20%", "motion": "turns CO₃ groups"}, {"frequency_cm-1": 153, "symmetry": "Bg", "relative_intensity": null, "raman_active": true, "kinetic_energy": "Na 64%, O 30%"}, {"frequency_cm-1": 153, "symmetry": "Au (∥ b)", "relative_intensity": 3, "raman_active": false, "kinetic_energy": "O 59%, Na 34%"}, {"frequency_cm-1": 157, "symmetry": "Ag", "relative_intensity": null, "raman_active": true, "kinetic_energy": "Na 56%, O 31%"}, {"frequency_cm-1": 162, "symmetry": "Bu (⊥ b)", "relative_intensity": 25, "raman_active": false, "kinetic_energy": "Na 50%, O 39%"}, {"frequency_cm-1": 163, "symmetry": "Au (∥ b)", "relative_intensity": 0, "raman_active": false, "kinetic_energy": "Na 48%, O 41%"}, {"frequency_cm-1": 165, "symmetry": "Bg", "relative_intensity": null, "raman_active": true, "kinetic_energy": "O 64%, Na 33%"}, {"frequency_cm-1": 168, "symmetry": "Ag", "relative_intensity": null, "raman_active": true, "kinetic_energy": "O 41%, Na 40%"}, {"frequency_cm-1": 180, "symmetry": "Ag", "relative_intensity": null, "raman_active": true, "kinetic_energy": "O 46%, Na 40%"}, {"frequency_cm-1": 184, "symmetry": "Bg", "relative_intensity": null, "raman_active": true, "kinetic_energy": "O 57%, Na 26%"}, {"frequency_cm-1": 186, "symmetry": "Bu (⊥ b)", "relative_intensity": 7, "raman_active": false, "kinetic_energy": "Na 57%, Mn 22%, O 19%"}, {"frequency_cm-1": 198, "symmetry": "Bu (⊥ b)", "relative_intensity": 0, "raman_active": false, "kinetic_energy": "Na 77%"}, {"frequency_cm-1": 198, "symmetry": "Au (∥ b)", "relative_intensity": 0, "raman_active": false, "kinetic_energy": "O 50%, Na 42%"}, {"frequency_cm-1": 205, "symmetry": "Ag", "relative_intensity": null, "raman_active": true, "kinetic_energy": "Na 44%, O 40%"}, {"frequency_cm-1": 207, "symmetry": "Bu (⊥ b)", "relative_intensity": 8, "raman_active": false, "kinetic_energy": "O 39%, Na 37%, Mn 17%"}, {"frequency_cm-1": 208, "symmetry": "Bg", "relative_intensity": null, "raman_active": true, "kinetic_energy": "O 72%, Na 25%"}, {"frequency_cm-1": 211, "symmetry": "Au (∥ b)", "relative_intensity": 2, "raman_active": false, "kinetic_energy": "O 85%", "motion": "turns PO₄ groups"}, {"frequency_cm-1": 219, "symmetry": "Au (∥ b)", "relative_intensity": 8, "raman_active": false, "kinetic_energy": "O 71%, Na 24%"}, {"frequency_cm-1": 223, "symmetry": "Bg", "relative_intensity": null, "raman_active": true, "kinetic_energy": "O 64%"}, {"frequency_cm-1": 224, "symmetry": "Ag", "relative_intensity": null, "raman_active": true, "kinetic_energy": "Mn 39%, Na 28%, O 25%"}, {"frequency_cm-1": 227, "symmetry": "Bu (⊥ b)", "relative_intensity": 4, "raman_active": false, "kinetic_energy": "O 42%, Na 37%"}, {"frequency_cm-1": 230, "symmetry": "Bu (⊥ b)", "relative_intensity": 3, "raman_active": false, "kinetic_energy": "Mn 47%, O 33%, Na 15%"}, {"frequency_cm-1": 253, "symmetry": "Ag", "relative_intensity": null, "raman_active": true, "kinetic_energy": "Na 69%, O 20%"}, {"frequency_cm-1": 257, "symmetry": "Bu (⊥ b)", "relative_intensity": 8, "raman_active": false, "kinetic_energy": "Na 61%, O 28%"}, {"frequency_cm-1": 260, "symmetry": "Bg", "relative_intensity": null, "raman_active": true, "kinetic_energy": "Na 66%, O 33%"}, {"frequency_cm-1": 261, "symmetry": "Ag", "relative_intensity": null, "raman_active": true, "kinetic_energy": "Na 71%, O 23%"}, {"frequency_cm-1": 265, "symmetry": "Au (∥ b)", "relative_intensity": 12, "raman_active": false, "kinetic_energy": "Na 46%, O 46%"}, {"frequency_cm-1": 275, "symmetry": "Ag", "relative_intensity": null, "raman_active": true, "kinetic_energy": "Na 48%, Mn 25%, O 22%"}, {"frequency_cm-1": 279, "symmetry": "Bu (⊥ b)", "relative_intensity": 24, "raman_active": false, "kinetic_energy": "Na 72%, O 20%"}, {"frequency_cm-1": 283, "symmetry": "Au (∥ b)", "relative_intensity": 13, "raman_active": false, "kinetic_energy": "O 66%, Mn 29%", "motion": "stretches Mn–O"}, {"frequency_cm-1": 287, "symmetry": "Bg", "relative_intensity": null, "raman_active": true, "kinetic_energy": "O 58%, Mn 31%", "motion": "stretches Mn–O"}, {"frequency_cm-1": 301, "symmetry": "Bu (⊥ b)", "relative_intensity": 8, "raman_active": false, "kinetic_energy": "O 63%, Mn 24%", "motion": "stretches Mn–O"}, {"frequency_cm-1": 301, "symmetry": "Ag", "relative_intensity": null, "raman_active": true, "kinetic_energy": "O 69%, Mn 16%", "motion": "stretches Mn–O"}, {"frequency_cm-1": 396, "symmetry": "Au (∥ b)", "relative_intensity": 0, "raman_active": false, "kinetic_energy": "O 99%", "motion": "bends PO₄ groups"}, {"frequency_cm-1": 405, "symmetry": "Bg", "relative_intensity": null, "raman_active": true, "kinetic_energy": "O 99%", "motion": "bends PO₄ groups"}, {"frequency_cm-1": 466, "symmetry": "Ag", "relative_intensity": null, "raman_active": true, "kinetic_energy": "O 96%", "motion": "bends PO₄ groups"}, {"frequency_cm-1": 472, "symmetry": "Bu (⊥ b)", "relative_intensity": 3, "raman_active": false, "kinetic_energy": "O 96%", "motion": "bends PO₄ groups"}, {"frequency_cm-1": 537, "symmetry": "Au (∥ b)", "relative_intensity": 9, "raman_active": false, "kinetic_energy": "O 71%, P 28%", "motion": "bends PO₄ groups"}, {"frequency_cm-1": 564, "symmetry": "Bu (⊥ b)", "relative_intensity": 7, "raman_active": false, "kinetic_energy": "O 73%, P 26%", "motion": "bends PO₄ groups"}, {"frequency_cm-1": 565, "symmetry": "Bg", "relative_intensity": null, "raman_active": true, "kinetic_energy": "O 78%, P 21%", "motion": "bends PO₄ groups"}, {"frequency_cm-1": 569, "symmetry": "Ag", "relative_intensity": null, "raman_active": true, "kinetic_energy": "O 73%, P 25%", "motion": "bends PO₄ groups"}, {"frequency_cm-1": 612, "symmetry": "Bu (⊥ b)", "relative_intensity": 13, "raman_active": false, "kinetic_energy": "O 78%, P 21%", "motion": "bends PO₄ groups"}, {"frequency_cm-1": 615, "symmetry": "Ag", "relative_intensity": null, "raman_active": true, "kinetic_energy": "O 78%, P 20%", "motion": "bends PO₄ groups"}, {"frequency_cm-1": 690, "symmetry": "Bu (⊥ b)", "relative_intensity": 0, "raman_active": false, "kinetic_energy": "O 93%", "motion": "bends CO₃ groups"}, {"frequency_cm-1": 692, "symmetry": "Ag", "relative_intensity": null, "raman_active": true, "kinetic_energy": "O 93%", "motion": "bends CO₃ groups"}, {"frequency_cm-1": 713, "symmetry": "Bu (⊥ b)", "relative_intensity": 3, "raman_active": false, "kinetic_energy": "O 92%", "motion": "bends CO₃ groups"}, {"frequency_cm-1": 718, "symmetry": "Ag", "relative_intensity": null, "raman_active": true, "kinetic_energy": "O 92%", "motion": "bends CO₃ groups"}, {"frequency_cm-1": 858, "symmetry": "Au (∥ b)", "relative_intensity": 5, "raman_active": false, "kinetic_energy": "C 79%, O 21%", "motion": "bends CO₃ groups"}, {"frequency_cm-1": 864, "symmetry": "Bg", "relative_intensity": null, "raman_active": true, "kinetic_energy": "C 78%, O 22%", "motion": "bends CO₃ groups"}, {"frequency_cm-1": 945, "symmetry": "Bu (⊥ b)", "relative_intensity": 2, "raman_active": false, "kinetic_energy": "O 99%", "motion": "stretches P–O symmetrically"}, {"frequency_cm-1": 947, "symmetry": "Ag", "relative_intensity": null, "raman_active": true, "kinetic_energy": "O 96%", "motion": "stretches P–O"}, {"frequency_cm-1": 1002, "symmetry": "Ag", "relative_intensity": null, "raman_active": true, "kinetic_energy": "O 62%, P 38%", "motion": "stretches P–O antisymmetrically"}, {"frequency_cm-1": 1007, "symmetry": "Bu (⊥ b)", "relative_intensity": 69, "raman_active": false, "kinetic_energy": "O 59%, P 41%", "motion": "stretches P–O antisymmetrically"}, {"frequency_cm-1": 1021, "symmetry": "Au (∥ b)", "relative_intensity": 84, "raman_active": false, "kinetic_energy": "O 58%, P 42%", "motion": "stretches P–O antisymmetrically"}, {"frequency_cm-1": 1027, "symmetry": "Bg", "relative_intensity": null, "raman_active": true, "kinetic_energy": "O 57%, P 43%", "motion": "stretches P–O antisymmetrically"}, {"frequency_cm-1": 1040, "symmetry": "Ag", "relative_intensity": null, "raman_active": true, "kinetic_energy": "O 57%, P 43%", "motion": "stretches P–O antisymmetrically"}, {"frequency_cm-1": 1083, "symmetry": "Bu (⊥ b)", "relative_intensity": 4, "raman_active": false, "kinetic_energy": "O 98%", "motion": "stretches C–O symmetrically"}, {"frequency_cm-1": 1084, "symmetry": "Ag", "relative_intensity": null, "raman_active": true, "kinetic_energy": "O 100%", "motion": "stretches C–O symmetrically"}, {"frequency_cm-1": 1094, "symmetry": "Bu (⊥ b)", "relative_intensity": 79, "raman_active": false, "kinetic_energy": "O 59%, P 40%", "motion": "stretches P–O antisymmetrically"}, {"frequency_cm-1": 1418, "symmetry": "Bu (⊥ b)", "relative_intensity": 83, "raman_active": false, "kinetic_energy": "C 73%, O 27%", "motion": "stretches C–O antisymmetrically"}, {"frequency_cm-1": 1430, "symmetry": "Ag", "relative_intensity": null, "raman_active": true, "kinetic_energy": "C 73%, O 27%", "motion": "stretches C–O antisymmetrically"}, {"frequency_cm-1": 1466, "symmetry": "Ag", "relative_intensity": null, "raman_active": true, "kinetic_energy": "C 73%, O 27%", "motion": "stretches C–O antisymmetrically"}, {"frequency_cm-1": 1525, "symmetry": "Bu (⊥ b)", "relative_intensity": 100, "raman_active": false, "kinetic_energy": "C 71%, O 28%", "motion": "stretches C–O antisymmetrically"}]}, "ground_state": {"method": "r²SCAN+U", "program": "dft", "energy_above_hull_meV_per_atom": 0, "magnetic_order": "antiferromagnetic"}, "notes_on_the_results": {"notes": ["The second strongest line, at 1021 cm⁻¹, is 84% as strong as the strongest, so a small error could make them change places.", "The Born charges, as means over directions and each element's atoms, are 1.10 for Na, 2.32 for Mn, 2.00 for C, 3.28 for P and −1.56 for O. A line's dipole needn't follow from the mean Born charges, since their principal values run from 0.23 to 3.20 for C and from −2.61 to −0.73 for O."]}, "run_times": {"this_property": ["r²SCAN+U finite-difference Γ-point phonons with their ground state (52 atoms, 16 k-points, spin-polarised): 28 min on 16 vCPUs (Intel Xeon).", "r²SCAN+U single point with Berry-phase polarisation, 79 runs (52 atoms, 3×3×3 k-mesh, spin-polarised): 21 s to 2.8 min each on 16 vCPUs, summing to 66 min.", "HSE06 single point (52 atoms, 8 k-points, spin-polarised): 68 s on 16 vCPUs (Intel Xeon).", "HSE06 DFPT permittivity and Born charges with their ground state (52 atoms, 8 k-points, further k-points of its own for the field's response, spin-polarised): 18 min on 32 vCPUs (Intel Xeon).", "Together these used 35 vCPU-hours."]}}